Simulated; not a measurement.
{"formula": "BaPdTeO6", "space_group": "P312", "property": "effective masses", "method": {"name": "r²SCAN without spin–orbit coupling or phonons, as the bare bands' conductivity masses, averaged over each edge's carriers at 300 K", "program": "The DFT code and BoltzTraP2 26.3.1"}, "notes": ["A carrier's mass is the harmonic mean over directions.", "The distance to the next band is the least at one k-point, among the states within 0.1 eV of the edge.", "Spin–orbit coupling on its heavy atoms can change the masses markedly.", "Coordinates of k are in the reciprocal axes of the conventional cell.", "The remaining notes are on the crystal's structure and ground state.", "In our tests on compounds of Rh, Ir, Pd, Pt or Au with oxygen or a halogen, the gap in r²SCAN was typically 30 to 50% narrower than HSE06's, which may itself be too wide."], "caution": "Some of these results are doubtful; see the notes after them.", "structure": {"cell": {"a": 5.22, "c": 5.841}, "sites": [["Ba", "1a", 0, 0, 0], ["Pd", "1d", "1/3", "2/3", 0.5], ["Te", "1f", "2/3", "1/3", 0.5], ["O", "6l", 0.3798, 0.0095, 0.6873]], "relaxed_in": "r²SCAN", "starting_structure": "a calculated one from the Alexandria database"}, "values": {"electron_mass_mₑ": 2.1, "electron_masses_by_direction_mₑ": {"in the ab plane": 1.6, "along c": 7.0}, "electron_density_of_states_mass_mₑ": 3.5, "effective_density_of_conduction_states_at_300_K_per_cm3": 1.6e+20, "conduction_bottom_at": "near k = (0.66, −0.33, 0.01)", "distance_to_the_next_conduction_band_eV": 0.5, "hole_mass_mₑ": 4.4, "hole_masses_by_direction_mₑ": {"in the ab plane": 4.2, "along c": 5.1}, "hole_density_of_states_mass_mₑ": 5.7, "effective_density_of_valence_states_at_300_K_per_cm3": 3.4e+20, "valence_top_at": "near k = (0.66, −0.33, 0.01)", "distance_to_the_next_valence_band_eV": 0.21}, "ground_state": {"method": "r²SCAN", "program": "dft", "energy_above_hull_meV_per_atom": 0, "magnetic_order": "none"}, "notes_on_the_results": {"on_the_method": {"known_error": "We have no test on bands as narrow as its holes', whose masses depend strongly on the functional, and whose real carriers often hop as small polarons."}}, "run_times": {"this_property": ["r²SCAN single point with band energies, 4 runs (9 atoms, 81 k-points): from 5 s (bands at 1 k-point) to 19 s (bands at 180 k-points) on 4 vCPUs, summing to 48 s.", "r²SCAN single point with band energies, 2 runs (9 atoms, 81 k-points, bands at 320 k-points): 10 to 16 s each on 16 vCPUs (AMD EPYC).", "BoltzTraP2, band interpolation and Boltzmann transport (9 atoms, 4 bands, 232 irreducible k-points): 5 s on 4 vCPUs (AMD EPYC).", "Together these used 10 vCPU-minutes."]}}